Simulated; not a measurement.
{"material": "Pb(111) on Si₃N₄(10−10) (β-silicon nitride structure)", "family": "metal films on covalent crystals", "design": {"metal": "Pb(111)", "substrate": "Si3N4(10-10)"}, "interface": "Pb(111) on Si₃N₄(10−10) (β-silicon nitride structure)", "metal_structure": "fcc", "model": "A clean film on a clean face, at 0 K. It is strained to a common cell with at least six of its atoms to a layer, and never to a smaller one or a multiple of that, even where the two lattices match, so it usually meets the face at many different sites. The work of adhesion is the work to part them, or twice the metal's surface energy if that is less. The contact angle follows from it by the Young–Dupré equation.", "method": "r²SCAN+rVV10 with PAW at 450 eV, in the DFT code. The learned potential PET-MAD searched for the face's reconstruction and the film's placing, and DFT relaxed the lowest that it found, with the ceramic's lower half held and the film's outer layers rigid. There is no dipole correction. Each material's crystal and surface energy, and an insulator's band edges, were calculated once beforehand, and aren't among this design's timed runs.", "check_against_measurements": {"summary": "This method failed its check. The work of adhesion was compared with published wetting, mostly read at second hand. Nearly all is of liquid drops, whose works were divided by 0.78, the median ratio of the liquids' measured tensions to the calculated surface energies. On 27 pairs, changes were 0.65 J/m² off, where 0.45 was allowed and predicting none gives 0.61, and the values were 0.7 J/m² too high on average, perhaps because the measured faces were oxidised. Changes of metal on one crystal were 0.44 off, against 0.70, and changes of crystal 0.92, against 0.36. The angle was not scored, and the height and the barrier are unchecked. Only six of the listed crystals were compared, and no film of Sb, Bi or a compound.", "properties": {}}, "known_limit": "The work to part is the strained film's, while the metal's surface energy is the unstrained one. The contact angle, the cap on the work of adhesion and any interface energy therefore mix the two, and may be biased where the strain changes the film's area by over 5%, as it does in this cell. The size of that bias wasn't calculated.", "work_of_adhesion_J_per_m2": 0.93, "work_to_part_J_per_m2": 1.22, "work_to_part_before_sides_relax_J_per_m2": 2.3, "work_to_part_by_PET_MAD_J_per_m2": 0.4, "given_back_as_sides_relax_J_per_m2": {"film": 0.3, "ceramic": 0.77}, "contact_angle_degrees": 0, "metal_surface_energy_J_per_m2": 0.47, "ceramic_surface_energy_mean_of_both_faces_J_per_m2": 2.86, "first_layer_above_highest_ceramic_atom_angstrom": 2.36, "first_layer_to_nearest_ceramic_atom": {"Pb–Si": {"least_angstrom": 2.74, "mean_angstrom": 3.18, "film_atoms": 9, "film_atoms_near_the_least": 4, "near_means_within_angstrom": 0.35}, "Pb–N": {"least_angstrom": 2.31, "mean_angstrom": 3.12, "film_atoms": 9, "film_atoms_near_the_least": 3, "near_means_within_angstrom": 0.35}}, "in_the_top_angstrom_of_a_cell_of_the_bare_face": "3 N and 3 Si", "area_angstrom2": 88.2, "film_principal_strains": [-0.0364, -0.0427], "angle_as_laid_between_film_shortest_in_plane_bond_and_face_shortest_repeat_degrees": 30.2, "k_mesh": [5, 2, 1], "electron_barrier_with_HSE06_edges_eV": 3.64, "ceramic_HSE06_gap_on_its_mesh_eV": 5.77, "barrier_range_over_the_middle_atoms_eV": 0.95, "barrier_definition": "The bulk's HSE06 conduction edge, lined up on the electrostatic potential at the slab's middle atoms, less the slab's r²SCAN+rVV10 Fermi level. The range is the span of those atoms' line-ups. That span is between single sites of a thin, relaxed slab, and isn't the mean's error. In 173 test designs the innermost atoms alone moved the mean by at most about 0.25 eV.", "bulk_HSE06_and_r2SCAN_edges_seconds_on_16_CPUs": 40, "structure_relaxed_by_PET_MAD": {"cell_angstrom": [[0.0, -5.808, 0.0], [15.19, -2.904, 0.0], [0.0, 0.0, 34.35]], "elements": ["Si", "Si", "Si", "Si", "N", "N", "N", "N", "N", "N", "N", "N", "N", "N", "N", "N", "Si", "Si", "Si", "Si", "Si", "Si", "Si", "Si", "N", "N", "N", "N", "N", "N", "N", "N", "Si", "Si", "Si", "Si", "Si", "Si", "Si", "Si", "N", "N", "N", "N", "N", "N", "N", "N", "N", "N", "N", "N", "Si", "Si", "Si", "Si", "Si", "Si", "Si", "Si", "N", "N", "N", "N", "N", "N", "N", "N", "N", "N", "N", "N", "Si", "Si", "Si", "Si", "Si", "Si", "Si", "Si", "N", "N", "N", "N", "N", "N", "N", "N", "Si", "Si", "Si", "Si", "Si", "Si", "Si", "Si", "N", "N", "N", "N", "N", "N", "N", "N", "N", "N", "N", "N", "Si", "Si", "Si", "Si", "Pb", "Pb", "Pb", "Pb", "Pb", "Pb", "Pb", "Pb", "Pb", "Pb", "Pb", "Pb", "Pb", "Pb", "Pb", "Pb", "Pb", "Pb", "Pb", "Pb", "Pb", "Pb", "Pb", "Pb", "Pb", "Pb", "Pb", "Pb", "Pb", "Pb", "Pb", "Pb", "Pb", "Pb", "Pb", "Pb"], "positions_angstrom": [[0.698, -5.082, 6.013], [0.698, -2.178, 6.013], [8.293, -5.082, 6.013], [8.293, -2.178, 6.013], [4.242, -3.631, 5.623], [4.242, -6.535, 5.623], [11.837, -3.631, 5.623], [11.837, -6.535, 5.623], [1.372, -3.63, 5.5], [1.372, -0.726, 5.5], [8.967, -3.63, 5.5], [8.967, -6.534, 5.5], [6.648, -5.082, 6.26], [6.648, -2.178, 6.26], [14.243, -5.082, 6.26], [14.243, -7.986, 6.26], [5.643, -3.63, 6.452], [5.643, -6.534, 6.452], [13.238, -3.63, 6.452], [13.238, -6.534, 6.452], [2.881, -3.63, 6.474], [2.881, -0.726, 6.474], [10.476, -3.63, 6.474], [10.476, -6.534, 6.474], [2.332, -5.082, 7.446], [2.332, -2.178, 7.446], [9.928, -5.082, 7.446], [9.928, -2.178, 7.446], [5.246, -3.63, 8.165], [5.246, -6.534, 8.165], [12.841, -3.63, 8.165], [12.841, -6.534, 8.165], [5.169, -5.082, 9.063], [5.169, -2.178, 9.063], [12.764, -5.082, 9.063], [12.764, -7.986, 9.063], [2.176, -5.082, 9.233], [2.176, -2.178, 9.233], [9.771, -5.082, 9.233], [9.771, -2.178, 9.233], [1.316, -3.63, 9.655], [1.316, -0.726, 9.655], [8.911, -3.63, 9.655], [8.911, -6.534, 9.655], [6.558, -5.082, 10.09], [6.558, -2.178, 10.09], [14.153, -5.082, 10.09], [14.153, -7.986, 10.09], [3.72, -5.082, 10.01], [3.72, -2.178, 10.01], [11.315, -5.082, 10.01], [11.315, -2.178, 10.01], [7.383, -3.63, 10.495], [7.383, -6.534, 10.495], [14.978, -3.63, 10.495], [14.978, -6.534, 10.495], [3.942, -5.082, 11.714], [3.94, -2.178, 11.712], [11.533, -5.082, 11.714], [11.536, -7.986, 11.716], [7.627, -3.627, 12.228], [7.626, -6.532, 12.228], [0.027, -0.724, 12.23], [0.027, -3.626, 12.23], [4.761, -3.628, 12.17], [4.761, -6.536, 12.17], [12.356, -3.633, 12.173], [12.356, -6.531, 12.172], [2.428, -5.082, 12.591], [2.426, -2.178, 12.592], [10.024, -5.082, 12.602], [10.024, -2.178, 12.599], [1.565, -3.632, 12.979], [1.565, -0.725, 12.979], [9.161, -3.63, 12.989], [9.161, -6.534, 12.989], [6.172, -3.635, 13.148], [6.172, -6.532, 13.148], [13.764, -3.629, 13.155], [13.764, -6.537, 13.155], [6.12, -5.083, 14.077], [6.142, -2.179, 14.082], [13.74, -5.083, 14.1], [13.709, -7.987, 14.082], [1.376, -3.633, 14.793], [1.375, -0.723, 14.792], [8.97, -3.628, 14.807], [8.97, -6.536, 14.807], [0.782, -5.082, 15.749], [0.797, -2.177, 15.711], [8.379, -5.081, 15.756], [8.386, -2.177, 15.742], [5.62, -5.081, 15.747], [5.592, -2.177, 15.724], [13.195, -5.08, 15.752], [13.214, -7.984, 15.753], [4.609, -3.629, 15.93], [4.61, -6.533, 15.931], [12.207, -3.629, 15.95], [12.207, -6.533, 15.95], [2.302, -5.083, 16.719], [2.296, -2.179, 16.711], [9.896, -5.082, 16.732], [9.89, -2.179, 16.734], [7.014, -5.071, 16.63], [6.998, -2.168, 16.625], [14.622, -5.072, 16.628], [14.611, -7.975, 16.629], [2.944, -3.633, 16.134], [2.944, -0.726, 16.137], [10.539, -3.631, 16.154], [10.539, -6.534, 16.155], [13.32, -7.991, 19.858], [11.633, -10.898, 20.047], [9.843, -7.994, 20.091], [16.604, -7.997, 19.943], [14.863, -10.886, 19.108], [20.06, -8.009, 19.908], [18.338, -10.894, 20.051], [23.342, -13.798, 19.888], [21.828, -10.89, 19.109], [13.245, -9.882, 22.792], [11.565, -6.99, 22.916], [9.838, -9.902, 22.918], [16.589, -9.892, 22.839], [14.921, -6.979, 22.689], [19.998, -9.878, 22.813], [18.296, -12.812, 22.877], [23.335, -9.879, 22.864], [21.658, -12.777, 22.654], [13.213, -11.804, 25.99], [11.525, -8.9, 25.99], [9.837, -5.996, 25.99], [16.588, -11.804, 25.99], [14.9, -8.9, 25.99], [19.964, -11.804, 25.99], [18.276, -8.9, 25.99], [23.339, -11.804, 25.99], [21.652, -8.9, 25.99], [13.213, -7.932, 28.85], [11.525, -10.836, 28.85], [9.837, -7.932, 28.85], [16.588, -7.932, 28.85], [14.9, -10.836, 28.85], [19.964, -7.932, 28.85], [18.276, -10.836, 28.85], [23.339, -13.74, 28.85], [21.652, -10.836, 28.85]]}, "structure_relaxed_by_DFT": {"cell_angstrom": [[0.0, -5.808, 0.0], [15.19, -2.904, 0.0], [0.0, 0.0, 34.35]], "elements": ["Si", "Si", "Si", "Si", "N", "N", "N", "N", "N", "N", "N", "N", "N", "N", "N", "N", "Si", "Si", "Si", "Si", "Si", "Si", "Si", "Si", "N", "N", "N", "N", "N", "N", "N", "N", "Si", "Si", "Si", "Si", "Si", "Si", "Si", "Si", "N", "N", "N", "N", "N", "N", "N", "N", "N", "N", "N", "N", "Si", "Si", "Si", "Si", "Si", "Si", "Si", "Si", "N", "N", "N", "N", "N", "N", "N", "N", "N", "N", "N", "N", "Si", "Si", "Si", "Si", "Si", "Si", "Si", "Si", "N", "N", "N", "N", "N", "N", "N", "N", "Si", "Si", "Si", "Si", "Si", "Si", "Si", "Si", "N", "N", "N", "N", "N", "N", "N", "N", "N", "N", "N", "N", "Si", "Si", "Si", "Si", "Pb", "Pb", "Pb", "Pb", "Pb", "Pb", "Pb", "Pb", "Pb", "Pb", "Pb", "Pb", "Pb", "Pb", "Pb", "Pb", "Pb", "Pb", "Pb", "Pb", "Pb", "Pb", "Pb", "Pb", "Pb", "Pb", "Pb", "Pb", "Pb", "Pb", "Pb", "Pb", "Pb", "Pb", "Pb", "Pb"], "positions_angstrom": [[0.698, -5.082, 6.013], [0.698, -2.178, 6.013], [8.293, -5.082, 6.013], [8.293, -2.178, 6.013], [4.242, -3.631, 5.623], [4.242, -6.535, 5.623], [11.837, -3.631, 5.623], [11.837, -6.535, 5.623], [1.372, -3.63, 5.5], [1.372, -0.726, 5.5], [8.967, -3.63, 5.5], [8.967, -6.534, 5.5], [6.648, -5.082, 6.26], [6.648, -2.178, 6.26], [14.243, -5.082, 6.26], [14.243, -7.986, 6.26], [5.643, -3.63, 6.452], [5.643, -6.534, 6.452], [13.238, -3.63, 6.452], [13.238, -6.534, 6.452], [2.881, -3.63, 6.474], [2.881, -0.726, 6.474], [10.476, -3.63, 6.474], [10.476, -6.534, 6.474], [2.332, -5.082, 7.446], [2.332, -2.178, 7.446], [9.928, -5.082, 7.446], [9.928, -2.178, 7.446], [5.246, -3.63, 8.165], [5.246, -6.534, 8.165], [12.841, -3.63, 8.165], [12.841, -6.534, 8.165], [5.169, -5.082, 9.063], [5.169, -2.178, 9.063], [12.764, -5.082, 9.063], [12.764, -7.986, 9.063], [2.176, -5.082, 9.233], [2.176, -2.178, 9.233], [9.771, -5.082, 9.233], [9.771, -2.178, 9.233], [1.316, -3.63, 9.655], [1.316, -0.726, 9.655], [8.911, -3.63, 9.655], [8.911, -6.534, 9.655], [6.558, -5.082, 10.09], [6.558, -2.178, 10.09], [14.153, -5.082, 10.09], [14.153, -7.986, 10.09], [3.72, -5.082, 10.01], [3.72, -2.178, 10.01], [11.315, -5.082, 10.01], [11.315, -2.178, 10.01], [7.383, -3.63, 10.495], [7.383, -6.534, 10.495], [14.978, -3.63, 10.495], [14.978, -6.534, 10.495], [3.962, -5.075, 11.731], [3.96, -2.172, 11.729], [11.552, -5.079, 11.729], [11.552, -7.984, 11.731], [7.583, -3.626, 12.216], [7.581, -6.531, 12.22], [-0.01, -0.722, 12.208], [-0.009, -3.626, 12.206], [4.783, -3.621, 12.216], [4.781, -6.529, 12.219], [12.374, -3.628, 12.21], [12.373, -6.531, 12.205], [2.385, -5.072, 12.413], [2.384, -2.172, 12.411], [9.978, -5.079, 12.424], [9.979, -2.176, 12.431], [1.565, -3.621, 12.888], [1.569, -0.718, 12.887], [9.158, -3.629, 12.904], [9.16, -6.53, 12.903], [6.186, -3.618, 13.25], [6.184, -6.528, 13.256], [13.783, -3.626, 13.24], [13.781, -6.529, 13.23], [6.133, -5.069, 14.207], [6.15, -2.171, 14.224], [13.742, -5.084, 14.187], [13.736, -7.975, 14.183], [1.397, -3.617, 14.596], [1.418, -0.717, 14.588], [8.988, -3.632, 14.615], [9.003, -6.526, 14.616], [1.347, -5.072, 15.541], [1.346, -2.166, 15.547], [8.94, -5.079, 15.585], [8.955, -2.172, 15.557], [6.082, -5.062, 15.951], [6.105, -2.179, 15.984], [13.696, -5.081, 15.937], [13.688, -7.97, 15.931], [5.228, -3.618, 16.474], [5.265, -6.525, 16.46], [12.847, -3.623, 16.386], [12.829, -6.524, 16.431], [2.857, -5.082, 16.44], [2.852, -2.155, 16.449], [10.436, -5.058, 16.495], [10.444, -2.178, 16.485], [7.623, -5.079, 16.641], [7.664, -2.179, 16.647], [15.238, -5.056, 16.611], [15.232, -7.982, 16.596], [3.584, -3.618, 16.981], [3.626, -0.715, 16.983], [11.248, -3.62, 17.004], [11.21, -6.52, 16.982], [12.181, -9.423, 19.651], [10.425, -12.247, 19.61], [8.409, -8.967, 18.681], [15.386, -9.405, 18.409], [13.9, -12.302, 19.913], [18.898, -9.44, 19.76], [17.321, -12.423, 19.437], [22.401, -14.795, 18.79], [20.665, -12.144, 20.004], [13.122, -10.706, 22.856], [11.418, -7.766, 22.366], [9.716, -10.621, 22.268], [16.438, -10.603, 21.957], [14.837, -7.789, 22.861], [19.821, -10.534, 22.885], [18.111, -13.407, 22.501], [23.249, -10.629, 22.779], [21.612, -13.5, 22.768], [13.125, -12.569, 25.707], [11.438, -9.665, 25.707], [9.75, -6.761, 25.707], [16.501, -12.569, 25.707], [14.813, -9.665, 25.707], [19.876, -12.569, 25.707], [18.189, -9.665, 25.707], [23.252, -12.569, 25.707], [21.564, -9.665, 25.707], [13.125, -8.697, 28.567], [11.438, -11.601, 28.567], [9.75, -8.697, 28.567], [16.501, -8.697, 28.567], [14.813, -11.601, 28.567], [19.877, -8.697, 28.567], [18.189, -11.601, 28.567], [23.252, -14.505, 28.567], [21.564, -11.601, 28.567]]}, "work_of_adhesion_is_capped": "The calculated work to part is larger than the metal's own work of cohesion, so the work of adhesion is the latter. The work to part is the interface's, and a margin of under about 0.1 J/m² doesn't settle which would break first.", "notes_on_the_results": {"warnings": ["The ceramic's top, from which the height is taken, is at its highest Si, and 0.31 Å above the bare face's. Of the atoms in its outer 1 Å, 8 of 12 Si have risen by 0.11 to 0.88 Å, 4 of 12 N have risen by 0.24 to 0.44 Å, 4 of 12 Si have sunk by 0.13 to 0.18 Å and 4 of 12 N have sunk by 0.20 to 0.25 Å. The rest have kept their heights within 0.1 Å."]}, "run_times": ["search of a film's placings with PET-MAD (148 atoms): 124 s on 16 vCPUs (AMD EPYC).", "r²SCAN+rVV10 relaxation of a slab, 7 runs (36 to 148 atoms): 43 to 3,154 s each on 16 vCPUs (AMD EPYC, Intel Xeon).", "r²SCAN+rVV10 levels of a slab (148 atoms): 150 s on 16 vCPUs (Intel Xeon)."]}